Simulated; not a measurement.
{"formula": "C9H12LiNO3", "space_group": "P-1", "property": "band gap", "method": {"name": "HSE06, without phonons or spin–orbit coupling, but for the values that name the coupling", "program": "dft"}, "notes": ["HSE06's band edges were sought on its k-mesh, at points where the ground state's bands lie at or near their edges, and where its own levels pointed to a narrower gap. So a place that symmetry doesn't fix is usually taken from those bands, and is only rough.", "Coordinates of k are in the reciprocal axes of the conventional cell."], "structure": {"cell": {"a": 5.518, "b": 7.151, "c": 12.088, "alpha": 79.14, "beta": 85.66, "gamma": 71.9}, "sites": [["Li", "2i", 0.165, 0.0308, 0.073], ["C", "2i", 0.017, 0.7472, 0.4283], ["C", "2i", 0.0268, 0.7861, 0.313], ["C", "2i", 0.0078, 0.695, 0.7513], ["C", "2i", 0.2257, 0.5936, 0.9161], ["C", "2i", 0.2437, 0.2219, 0.538], ["C", "2i", 0.2915, 0.1122, 0.8402], ["C", "2i", 0.2872, 0.6655, 0.7142], ["C", "2i", 0.3842, 0.1665, 0.6338], ["C", "2i", 0.4315, 0.6089, 0.8263], ["O", "2i", -0.0075, 0.7256, 0.866], ["O", "2i", 0.118, 0.0938, 0.9114], ["O", "2i", 0.4828, 0.9065, 0.1413], ["N", "2i", 0.219, 0.1618, 0.7253], ["H", "2i", 0.1263, 0.1747, 0.2969], ["H", "2i", 0.0482, 0.4381, 0.2517], ["H", "2i", 0.211, 0.4415, 0.9373], ["H", "2i", 0.1788, 0.6993, 0.4829], ["H", "2i", 0.1849, 0.7797, 0.2544], ["H", "2i", 0.248, 0.6435, 0.9935], ["H", "2i", 0.3195, 0.2385, 0.4531], ["H", "2i", 0.3525, 0.5478, 0.6632], ["H", "2i", 0.3106, 0.8029, 0.6643], ["H", "2i", 0.414, 0.8742, 0.3541], ["H", "2i", 0.4853, 0.2761, 0.1628], ["H", "2i", 0.4152, 0.5317, 0.1687]], "relaxed_in": "r²SCAN+rVV10", "starting_structure": "a measured one from the Crystallography Open Database"}, "values": {"band_gap_eV": 4.77, "gap_type": "indirect, but nearly direct", "valence_top_at": "near k = (−0.33, 0.09, 0.48)", "conduction_bottom_at": "near k = (0.07, −0.23, 0.17)", "least_direct_gap_eV": 4.8, "least_direct_gap_at": "near k = (0.16, −0.14, 0.21)", "band_gap_with_spin_orbit_eV": 4.77}, "ground_state": {"method": "r²SCAN+rVV10", "program": "dft", "energy_above_hull_meV_per_atom": 161, "band_gap_eV": 3.92, "magnetic_order": "none"}, "notes_on_the_results": {"notes": ["Spin–orbit coupling doesn't change the gap in r²SCAN on this structure, and so is taken not to change HSE06's.", "The remaining notes are on the crystal's structure and ground state.", "Its volume ends 8% smaller and its cell's b ends 6% shorter than in the measured structure from which it began. The calculation leaves out thermal and zero-point expansion."], "on_the_method": {"known_error": "In our tests on crystals other than halides to which it gave 4 to 6 eV, HSE06 missed 14 measured band gaps by 0.4 eV on average, nearly always too narrow, and 28 edges of absorption by as much, either way."}}, "run_times": {"this_property": ["HSE06 single point with band energies (52 atoms, 18 k-points, bands at 10 k-points): 43 s on 16 vCPUs (AMD EPYC).", "r²SCAN single point, 2 runs (52 atoms): 9 s (24 k-points) and 16 s (105 k-points) on 16 vCPUs (AMD EPYC).", "r²SCAN single point with band energies, 3 runs (52 atoms, 24 k-points): from 8 s (bands at 15 k-points) to 25 s (bands at 108 k-points) on 16 vCPUs (AMD EPYC), summing to 51 s.", "r²SCAN+SOC single point with band energies (52 atoms, 24 k-points, with a search for the band edges over many further k-points): 22 s on 16 vCPUs (AMD EPYC).", "Together these used 38 vCPU-minutes.", "Of these, the runs added for a study of the band edges with spin–orbit coupling (methods run: r²SCAN, r²SCAN+SOC) used 26 vCPU-minutes.", "A calculation may also rest on runs that weren't added for it."]}}